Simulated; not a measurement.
{"formula": "Zr3(AsO4)4(O2)2", "space_group": "P-1", "property": "Bader charges", "method": {"name": "r²SCAN, with Bader's analysis of the density", "program": "our DFT code", "known_error": "In our tests on over 100 crystals, our DFT code's and VASP's mean charges of an element differed by 0.01 e in the median, and by about 0.3 e at most, in perchlorates, where our DFT code's match a calculation with all the electrons."}, "notes": ["Sites are numbered by element in the order of the structure's list, and are given only where an element's atoms differ by 0.05 e or more.", "A Bader charge is not an oxidation state: in a salt it's usually smaller, and in an alloy it also counts how the atoms share the space.", "Our own script averages the atoms' charges, and gives any maximum of the density on a bond between two like atoms of a non-metal or metalloid to those atoms.", "The remaining notes are on the crystal's structure and ground state.", "Where the moments lie on non-metals, the gap in r²SCAN can be far narrower than a hybrid functional's.", "r²SCAN can choose the wrong magnetic order, or give one to a crystal that really has none."], "values": {"mean_charges_e": {"Zr": 2.77, "As": 2.92, "O": -1.0}, "charges_of_unlike_sites_e": {"Zr1": 2.73, "Zr2": 2.8, "O1": -1.25, "O2": -1.26, "O3": -1.25, "O4": -1.25, "O5": -1.25, "O6": 0.15, "O7": -0.13, "O8": -1.24, "O9": -1.27, "O10": -1.24}, "mean_basin_volumes_Å3": {"Zr": 10.4, "As": 7.7, "O": 17.4}}, "structure": {"cell": {"a": 5.564, "b": 8.879, "c": 9.444, "alpha": 111.51, "beta": 90.56, "gamma": 90.64}, "sites": [["Zr", "1a", 0, 0, 0], ["Zr", "2i", 0.2748, 0.7251, 0.4235], ["As", "2i", 0.2065, 0.3115, 0.3444], ["As", "2i", 0.2393, 0.1339, 0.7073], ["O", "2i", 0.0236, 0.2626, 0.704], ["O", "2i", 0.0712, 0.6738, 0.5866], ["O", "2i", 0.182, 0.0812, 0.8601], ["O", "2i", 0.1955, 0.1546, 0.1732], ["O", "2i", 0.2363, 0.9674, 0.5506], ["O", "2i", 0.2647, 0.6471, 0.9335], ["O", "2i", 0.2856, 0.79, 0.96], ["O", "2i", 0.2869, 0.4754, 0.3074], ["O", "2i", 0.4101, 0.2716, 0.4557], ["O", "2i", 0.4905, 0.7742, 0.2637]], "relaxed_in": "r²SCAN", "starting_structure": "a calculated one from the Alexandria database"}, "ground_state": {"method": "r²SCAN", "program": "our DFT code", "energy_above_hull_meV_per_atom": 74, "magnetic_order": "antiferromagnetic"}, "notes_on_the_results": {"notes": ["The basins leave out 6% of the cell, where the density is under 0.001 electrons per bohr³."]}, "run_times": {"this_property": ["Our DFT code, r²SCAN single point with Bader charges (27 atoms, 96 k-points, spin-polarised): 1.7 min on 16 vCPUs (AMD EPYC)."]}}